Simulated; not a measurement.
{"formula": "ScIrPtZn", "space_group": "Pmmm", "property": "Mössbauer parameters", "of": {"nucleus": "193Ir"}, "method": {"name": "r²SCAN", "program": "dft", "known_error": "These runs use's own PAW data, which differ from the ground state's."}, "notes": ["Spin–orbit coupling is left out, which can move the gradients at and beside Ir and Pt. In our tests it moved some heavy elements' by next to nothing, and Bi's in Bi₂Se₃ by over half."], "structure": {"cell": {"a": 3.556, "b": 4.098, "c": 4.175}, "sites": [["Sc", "1a", 0, 0, 0], ["Ir", "1f", 0.5, 0.5, 0], ["Pt", "1d", 0.5, 0, 0.5], ["Zn", "1g", 0, 0.5, 0.5]], "relaxed_in": "r²SCAN", "starting_structure": "a calculated one from the Alexandria database"}, "values": {"sites": {"Ir": {"isomer_shift_mm_per_s": -0.01, "quadrupole_splitting_mm_per_s": 3.1, "Vzz_1e21_V_per_m2": 18.6, "asymmetry": 0.71, "Vzz_axis": "along a"}}}, "ground_state": {"method": "r²SCAN", "program": "dft", "energy_above_hull_meV_per_atom": 0, "magnetic_order": "none"}, "notes_on_the_results": {"notes": ["The parameters are for atoms at rest. Velocities are for the γ ray of 73 keV. The splitting has the sign of eQVzz, for the ground level's tabulated quadrupole moment Q of +751 mb (Stone, IAEA, INDC(NDS)-0833, 2021).", "By Löwdin's projections in the DFT code, Ir's d orbitals hold 8.31 electrons, and dxy + dx²−y² − (dxz + dyz)/2 − dz² is −0.06, with z along the axis of Vzz. These counts move charge from anions to cations, so they compare only between sites with like neighbours, and to about 0.03 electron. A positive imbalance makes Vzz more positive, but uneven p orbitals, which aren't counted, often outweigh it.", "The isomer shift is against Ir metal, from the density at the nucleus by a straight line that is fitted to the measured shifts of 7 sites. So few sites make the known error itself unsure, and five of them are complex ions, which we calculated in salts of our own choice."]}, "run_times": {"this_property": ["r²SCAN single point with electric field gradients (4 atoms, 15,884 k-points): 1.8 min on 4 vCPUs (Intel Xeon).", "r²SCAN single point with electric field gradients on a coarser k-mesh as a check (4 atoms, 6,272 k-points): 54 s on 4 vCPUs (Intel Xeon).", "r²SCAN single point (4 atoms, 3,432 k-points): 50 s on 4 vCPUs (AMD EPYC).", "Together these used 14 vCPU-minutes."]}}